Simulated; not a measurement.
{"title": "On NiCl₂(10-14), one Ni atom takes 2 CH₃ in exchange for the surface's halide", "sort": "ligand exchange", "process": "A model of a step in thermal atomic layer etching. Materials and reagents are varied systematically, so this pair needn't be a known or workable etch.", "surface": "NiCl₂(10-14). The reacting atom is one of the top Ni atoms, chosen for its low coordination. It starts with 5 Cl as neighbours, of which no Cl is terminal.", "notation": "Each energy is that of its equation's right side less the left, so it's negative where energy is released. What isn't in square brackets is a gas.", "series": [{"series": "On chlorides, heavier halides and chlorinated surfaces, a metal atom takes 2 CH₃ in exchange for the surface's halide", "what_changes": "the surface", "here": "NiCl₂(10-14)"}, {"series": "On the (10-14) face of a dichloride of the CdCl₂ type, a metal atom takes 2 CH₃ in exchange for the surface's halide", "what_changes": "the compound", "here": "NiCl₂"}, {"series": "On NiCl₂(10-14), one Ni atom takes 2 of an anionic ligand in exchange for the surface's halide", "what_changes": "the ligand", "here": "CH₃"}, {"series": "On NiCl₂(10-14), one Ni atom takes one CH₃ after another", "what_changes": "their number", "here": 2}, {"series": "On chlorides, heavier halides and chlorinated surfaces, a metal atom takes as many CH₃ as its valence", "what_changes": "the surface", "here": "NiCl₂(10-14)"}], "method": {"slab": "The slab was cut from the crystal, at r²SCAN+rVV10's lattice, as a stoichiometric and nonpolar one whose ending the learned potential PET-MAD chose. Both its sides were relaxed in r²SCAN+rVV10 before its lowest atoms were held. Its ions start in high spin, all parallel. The searches for lower electronic states keep that order, and no Hubbard U is used. For this record DFT relaxed all but the 18 held atoms of the slab's 72 (Ni₂₄Cl₄₈), in a periodic cell of 12.48 by 12.48 Å at 112° (1.44 nm²) that is 27.5 Å high.", "dft": "Plane-wave PAW DFT in our DFT code, with a cutoff of 570 eV (around which the plane waves fade out), the Γ point alone, Gaussian smearing of 0.02 eV and a dipole correction. Each gas is one molecule in a box, at the same cutoff. Structures were converged on r²SCAN+rVV10's own forces, to 0.03 eV/Å unless a doubt says otherwise, by our optimiser, in which a learned potential only chooses the next point. Each energy is then a single point with a search for lower electronic states, magnetic ones included. The values in HSE06-D3(BJ), rev-vdW-DF2, RPBE and ωB97M-V are such single points on r²SCAN+rVV10's structures, and not those methods' own minima or saddles. RPBE has no dispersion term, so can put a state that dispersion binds, as it does a large adsorbed molecule, far too high.", "search": "Each changed surface was searched with the potential PET-MAD-S 1.6, learned from r²SCAN without spin, with D3(BJ) added, in 288 to 576 relaxations from random starts, short hot dynamics, ligands placed anew and hops of anions. That potential was shown Mg in place of Ni, and Zn for the reacting atom, and in a second search Ni itself there, for low spin. The lowest forms were then annealed and ranked again by a second learned potential, for further starts. Only forms in which every ligand is whole and bonded to the reacting atom, and no other metal atom has moved by over 1.6 Å, were counted. Those counts include a deeper search, from new starts and with more moves of anions, for the surface with 2 CH₃ on its Ni atom and 2 Cl fewer and the surface without its Ni atom and 2 Cl. The vacancy was also searched without the limit on moves, which gained 0.1 eV at most. Molecules' shapes and spins were searched with the learned potential OrbMol-v2. DFT relaxed the lowest one or few of each, and its own lowest is given. A lower form may exist.", "crystal": "The bulk crystal is NiCl₂ in the space group R-3m, relaxed in r²SCAN+rVV10, with a 7×7×7 mesh of k-points. It starts as a ferromagnet, and its largest moment in μB ends at 1.7 in HSE06-D3(BJ), 1.5 in RPBE, 1.4 in rev-vdW-DF2, 1.6 in r²SCAN+rVV10 and 1.7 in ωB97M-V."}, "known_errors": ["This sort missed our check against the temperatures at which chlorosilanes and TiCl₄ begin to etch fluoride powders, which tests only an order. Over 17 cases, the energy of an atom's whole removal from one flat face in r²SCAN+rVV10 put 28 of 38 like pairs (74%) in the measured order, where the mark was 75% and chance gives 50%. Those cases rest on seven slabs, and no other ligand or sort of surface was tested.", "A search with twice the effort and another seed led DFT to a form of one of the changed surfaces over 0.1 eV lower in 11 of 46 repeated cases (by up to 1.33 eV). Those repeats were made without any deeper search. On halides, slabs with 1.5 to 2.1 times the atoms changed 12 cases' energies by 0.076 eV on average (2.1% of their mean size), and by at most 0.22. VASP, on the same structures and where it found the same total moments, changed 26 cases' energies by 0.035 eV on average (1.3% of their mean size), and by at most 0.18. A finer k-mesh changed 24 cases' energies by 0.007 eV on average (0.2% of their mean size), and by at most 0.08.", "With two or more ligands on the atom, one search alone can miss a far lower form. ", "Molecules and crystals passed our check of the changes between like cases, against measured or tabulated enthalpies, which include the vibrations that these energies lack. r²SCAN+rVV10's mean errors, with their shares of the enthalpies' mean size, were 0.17 eV (5%) for 19 sublimations of halides, 0.10 eV (9%) for 13 gaseous dimers and adducts, 0.31 eV (33%) for 9 gas reactions that each exchange two to four F for Cl (half of it from InF₃ alone) and 0.33 eV (35%) for 4 reactions that form gaseous acetylacetonates. In the first two groups its values mostly lie above the enthalpies. On r²SCAN+rVV10's structures the four shares were 4, 8, 50 and 52% in HSE06-D3(BJ); 11, 10, 39 and 46% in rev-vdW-DF2; 43, 42, 41 and 53% in RPBE; 4, 5, 35 and 24% in ωB97M-V.", "Energies are electronic ones, extrapolated to no smearing, with no zero-point, thermal or entropy terms and no spin–orbit coupling. They hold for this slab and coverage, and the slab's size wasn't varied for this case.", "These are differences between minima. No barrier was calculated, nor any decomposition of the ligands, and each gas is the one written molecule, though some would condense or form larger ones."], "doubts": ["Some of these results are doubtful; see the notes after them."], "values": [{"quantity": "energy to take up the last ligand from its acid", "definition": "[the surface with 1 CH₃ on its Ni atom and 1 Cl fewer] + CH₄ → [the surface with 2 CH₃ on its Ni atom and 2 Cl fewer] + HCl", "eV": {"r²SCAN+rVV10": 2.01, "HSE06-D3(BJ)": 2.5, "rev-vdW-DF2": 1.2, "RPBE": 0.99}, "agreement": "The 3 methods with dispersion agree on the sign, and span 1.30 eV, or 65% of r²SCAN+rVV10's value. RPBE, without dispersion, has the same sign as r²SCAN+rVV10."}, {"quantity": "energy for the atom to leave with its ligands", "definition": "[the surface with 2 CH₃ on its Ni atom and 2 Cl fewer] → [the surface without its Ni atom and 2 Cl] + Ni(CH₃)₂", "eV": {"r²SCAN+rVV10": 2.52, "HSE06-D3(BJ)": 2.09, "rev-vdW-DF2": 2.3, "RPBE": 1.14}, "agreement": "The 3 methods with dispersion agree on the sign, and span 0.43 eV, or 17% of r²SCAN+rVV10's value. RPBE, without dispersion, has the same sign as r²SCAN+rVV10."}, {"quantity": "energy for the atom to leave as its plain halide", "definition": "[the starting surface] → [the surface without its Ni atom and 2 Cl] + NiCl₂", "eV": {"r²SCAN+rVV10": 3.42, "HSE06-D3(BJ)": 3.31, "rev-vdW-DF2": 2.75, "RPBE": 1.39, "ωB97M-V": 3.47}, "agreement": "The 4 methods with dispersion agree on the sign, and span 0.72 eV, or 21% of r²SCAN+rVV10's value. RPBE, without dispersion, has the same sign as r²SCAN+rVV10."}, {"quantity": "energy of the whole removal from this site", "definition": "[the starting surface] + 2 CH₄ → [the surface without its Ni atom and 2 Cl] + Ni(CH₃)₂ + 2 HCl", "eV": {"r²SCAN+rVV10": 7.07, "HSE06-D3(BJ)": 7.14, "rev-vdW-DF2": 5.66, "RPBE": 4.49, "ωB97M-V": 7.27}, "agreement": "The 4 methods with dispersion agree on the sign, and span 1.61 eV, or 23% of r²SCAN+rVV10's value. RPBE, without dispersion, has the same sign as r²SCAN+rVV10."}, {"quantity": "energy of the whole removal from the bulk crystal", "definition": "[one Ni atom's share of the bulk crystal] + 2 CH₄ → Ni(CH₃)₂ + 2 HCl", "eV": {"r²SCAN+rVV10": 6.26, "HSE06-D3(BJ)": 6.4, "rev-vdW-DF2": 4.94, "RPBE": 3.99, "ωB97M-V": 6.43}, "agreement": "The 4 methods with dispersion agree on the sign, and span 1.49 eV, or 24% of r²SCAN+rVV10's value. RPBE, without dispersion, has the same sign as r²SCAN+rVV10."}], "notes": ["For the surface with 1 CH₃ on its Ni atom and 1 Cl fewer, a form whose total moment is 2 μB smaller lies only 0.20 eV higher in r²SCAN+rVV10. The other methods didn't calculate it.", "For Ni(CH₃)₂, a form whose total moment is 2 μB larger lies only 0.15 eV higher in r²SCAN+rVV10. The other methods didn't calculate it.", "In RPBE and rev-vdW-DF2 a slab has next to no gap where r²SCAN+rVV10 gives it one, so those values are less sure.", "HSE06-D3(BJ)'s values are less sure, since the program warned of the surface with 1 CH₃ on its Ni atom and 1 Cl fewer (dispersion reference change).", "D3's coefficients for Ni switch near these structures, by a step of about 0.05 eV for each such atom, so HSE06-D3(BJ)'s values, and any that build on them, are less sure."], "states": {"about": "All of these are r²SCAN+rVV10's, unless a key names another method. An atom's number is its place in the cell, and a bonded neighbour is any atom within about 1.3 times the sum of the covalent radii. Atoms' moments are Hirshfeld's. A slab's gap and edges are those of the whole thin slab at its k-points, surface states and underside included, so they aren't the material's own. Where a molecule has no bound empty level, its LUMO is a state of its box. The dipole is the whole cell's, and is positive where its positive end is on top. Numbers differ from state to state. Positions are those of the reacting atom, its ligands and their bonded neighbours, or of the atoms around a vacancy, with the vacuum along +z.", "each": [{"state": "the starting surface", "formula": "Ni₂₄Cl₄₈", "bonded_neighbours_Å": {"Ni23": "Cl61 2.30, Cl66 2.30, Cl48 2.32, Cl58 2.41, Cl57 2.41"}, "bonds_that_tie_it_to_the_surface_Å": {"Ni23": [2.3, 2.3, 2.32, 2.41, 2.41]}, "bader_charges_e": {"Ni23": 1.11}, "moments_muB": {"cell": 48.0, "Ni23": 1.62, "sizes on the other Ni": "1.59 to 1.62"}, "gap_eV": {"r²SCAN+rVV10": 1.77, "HSE06-D3(BJ)": 3.66}, "band_edges_from_the_vacuum_eV": {"r²SCAN+rVV10": {"highest_filled": -6.74, "lowest_empty": -4.97}, "HSE06-D3(BJ)": {"highest_filled": -7.54, "lowest_empty": -3.88}}, "dipole_e_Å": 0.0, "positions_Å": "Ni23 9.66 1.98 13.49; Cl48 9.74 2.10 11.17; Cl57 9.17 4.34 13.56; Cl58 12.03 2.41 13.56; Cl61 10.26 -0.20 13.86; Cl66 7.41 1.73 13.87"}, {"state": "the surface with 1 CH₃ on its Ni atom and 1 Cl fewer", "formula": "Ni₂₄CH₃Cl₄₇", "other_starts_relaxed_by_dft_lie_higher_by_eV": [0.0, 0.0, 0.2, 0.2, 0.33, 0.46, 0.58], "bonded_neighbours_Å": {"Ni23": "C72 1.98, Cl65 2.34, Cl48 2.37, Cl57 2.46, Cl58 2.55"}, "bonds_that_tie_it_to_the_surface_Å": {"Ni23": [2.34, 2.37, 2.46, 2.55]}, "ligands'_bonds_to_metal_atoms_Å": ["CH₃: C72–Ni23 1.98"], "rise_from_its_starting_place_Å": 0.06, "bader_charges_e": {"Ni23": 1.01, "C72": -0.32, "sum over the ligands": -0.39}, "moments_muB": {"cell": 48.0, "Ni23": 1.63, "sizes on the other Ni": "1.59 to 1.62"}, "gap_eV": {"r²SCAN+rVV10": 0.55, "HSE06-D3(BJ)": 2.32}, "dipole_e_Å": 0.08}, {"state": "the surface with 2 CH₃ on its Ni atom and 2 Cl fewer", "formula": "Ni₂₄C₂H₆Cl₄₆", "other_starts_relaxed_by_dft_lie_higher_by_eV": [0.0, 0.0, 0.03, 0.12, 0.13, 1.02], "bonded_neighbours_Å": {"Ni23": "C75 1.89, C71 1.92, Cl58 2.29, Cl48 2.41"}, "bonds_that_tie_it_to_the_surface_Å": {"Ni23": [2.29, 2.41]}, "ligands'_bonds_to_metal_atoms_Å": ["CH₃: C71–Ni23 1.92, C71–Ni24 2.26", "CH₃: C75–Ni23 1.89"], "rise_from_its_starting_place_Å": 0.17, "bader_charges_e": {"Ni23": 0.66, "C71": -0.23, "C75": -0.18, "sum over the ligands": -0.41}, "moments_muB": {"cell": 46.0, "Ni23": 0.42, "sizes on the other Ni": "1.40 to 1.64"}, "gap_eV": {"r²SCAN+rVV10": 0.39, "HSE06-D3(BJ)": 2.14}, "band_edges_from_the_vacuum_eV": {"r²SCAN+rVV10": {"highest_filled": -5.52, "lowest_empty": -5.13}, "HSE06-D3(BJ)": {"highest_filled": -6.26, "lowest_empty": -4.12}}, "dipole_e_Å": 0.22, "positions_Å": "Ni23 10.45 1.33 13.66; Ni24 12.61 0.28 13.57; Cl48 9.84 2.08 11.44; Cl58 12.32 2.65 13.52; C71 11.14 0.53 15.26; H72 10.87 1.30 15.99; H73 10.71 -0.43 15.54; H74 12.25 0.45 15.41; C75 8.88 0.32 13.91; H76 8.12 0.78 13.28; H77 9.04 -0.72 13.61; H78 8.57 0.35 14.96"}, {"state": "CH₄", "formula": "CH₄", "bonded_neighbours_Å": {"H1": "C2 1.09"}, "bader_charges_e": {"H1": -0.01, "C2": 0.02}}, {"state": "HCl", "formula": "HCl", "bonded_neighbours_Å": {"H1": "Cl2 1.28"}, "bader_charges_e": {"H1": 0.29, "Cl2": -0.29}}, {"state": "the surface without its Ni atom and 2 Cl", "formula": "Ni₂₃Cl₄₆", "other_starts_relaxed_by_dft_lie_higher_by_eV": [0.0, 1.11], "bonded_neighbours_Å": {"Cl47": "Ni19 2.32, Ni16 2.32", "Cl57": "Ni23 2.20, Ni19 2.41", "Cl56": "Ni22 2.20, Ni16 2.41", "Ni23": "Cl57 2.20, Cl59 2.24, Cl60 2.29, Cl58 2.30", "Ni22": "Cl56 2.20, Cl63 2.24, Cl54 2.29, Cl45 2.29", "Cl59": "Ni23 2.24, Ni17 2.34", "Ni21": "Cl52 2.36, Cl53 2.37, Cl55 2.38, Cl58 2.40, Cl33 2.40, Cl60 2.44", "Ni17": "Cl61 2.29, Cl33 2.32, Cl59 2.34, Cl48 2.39, Cl60 2.41"}, "moments_muB": {"cell": 46.0, "sizes on the other Ni": "1.59 to 1.64"}, "gap_eV": {"r²SCAN+rVV10": 1.41, "HSE06-D3(BJ)": 3.27}, "dipole_e_Å": 0.2, "positions_Å": "Ni17 15.47 -1.84 13.50; Ni21 15.00 0.59 11.11; Ni22 6.77 4.25 13.47; Ni23 12.85 0.17 13.47; Cl47 9.73 2.09 11.12; Cl56 8.97 4.28 13.61; Cl57 12.05 2.21 13.61; Cl59 13.18 -2.00 13.97"}, {"state": "Ni(CH₃)₂", "formula": "NiC₂H₆", "other_starts_relaxed_by_dft_lie_higher_by_eV": [0.15], "bonded_neighbours_Å": {"Ni1": "C2 1.81, C6 1.81"}, "bader_charges_e": {"Ni1": 0.37, "C2": -0.18, "C6": -0.18}, "homo_lumo_gap_eV": {"r²SCAN+rVV10": 1.86, "HSE06-D3(BJ)": 3.78}, "positions_Å": "Ni1 8.78 7.09 8.49; C2 8.31 8.09 7.06; H3 8.69 7.45 6.24; H4 7.23 8.21 6.97; H5 8.82 9.06 7.04; C6 8.25 7.99 9.97; H7 8.59 7.29 10.75; H8 8.76 8.95 10.08; H9 7.17 8.11 10.02"}, {"state": "NiCl₂", "formula": "NiCl₂", "bonded_neighbours_Å": {"Ni1": "Cl3 2.04, Cl2 2.04"}, "bader_charges_e": {"Ni1": 0.99, "Cl3": -0.49}, "moments_muB": {"molecule": 2.0, "Ni1": 1.55, "Cl2": 0.22, "Cl3": 0.22}}]}, "notes_on_the_results": {"doubts": ["In the surface with 2 CH₃ on its Ni atom and 2 Cl fewer two Ni atoms are only 2.41 Å apart, against 3.41 at the start, so they may have bonded."]}, "run_times": ["r²SCAN+rVV10 relaxation in our DFT code, with the learned potential PET-MAD choosing the steps, 22 runs (69 to 78 atoms): 149 to 1,100 s each on 16 vCPUs (AMD EPYC, Intel Xeon).", "r²SCAN+rVV10 single point in our DFT code, with a search for lower electronic states, 22 runs (69 to 78 atoms): 85 to 426 s each on 16 vCPUs (AMD EPYC, Intel Xeon).", "search for low forms with the learned potential PET-MAD and D3(BJ), 7 runs (69 to 78 atoms): 482 to 1,827 s each on 16 vCPUs (AMD EPYC, Intel Xeon).", "search for low forms with the learned potential PET-MAD and D3(BJ), 3 runs (69 to 72 atoms): 618 to 865 s each on 32 vCPUs (AMD EPYC, Intel Xeon).", "rev-vdW-DF2 single point in our DFT code, with a search for lower electronic states, 5 runs (69 to 78 atoms): 80 to 164 s each on 16 vCPUs (AMD EPYC).", "RPBE single point in our DFT code, with a search for lower electronic states, 5 runs (69 to 78 atoms): 42 to 158 s each on 16 vCPUs (AMD EPYC).", "HSE06-D3(BJ) single point in our DFT code, with a search for lower electronic states, 5 runs (69 to 78 atoms): 21 to 29 s each on one H200.", "ωB97M-V single point in our DFT code, with a search for lower electronic states, 3 runs (69 to 72 atoms): 49 to 63 s each on one H200.", "anneals by molecular dynamics, and relaxations with a learned potential, and not DFT, 4 runs (69 to 78 atoms): 56 to 121 s each on one shared H100.", "search for a molecule's low forms with the learned potential OrbMol-v2, 4 runs (2 to 9 atoms): 9 to 57 s each on 8 vCPUs (AMD EPYC).", "r²SCAN+rVV10 relaxation of a molecule in our DFT code, with the learned potential OrbMol-v2 choosing the steps, 5 runs (2 to 9 atoms): 12 to 233 s each on 16 vCPUs (AMD EPYC).", "r²SCAN+rVV10 single point of a molecule in our DFT code, with a search for lower electronic states, 5 runs (2 to 9 atoms): 34 to 207 s each on 8 vCPUs (AMD EPYC).", "rev-vdW-DF2 single point of a molecule in our DFT code, with a search for lower electronic states, 4 runs (2 to 9 atoms): 21 to 54 s each on 8 vCPUs (AMD EPYC).", "RPBE single point of a molecule in our DFT code, with a search for lower electronic states, 4 runs (2 to 9 atoms): 9 to 34 s each on 8 vCPUs (AMD EPYC).", "HSE06-D3(BJ) single point of a molecule in our DFT code, with a search for lower electronic states, 3 runs (2 to 9 atoms): 17 to 119 s each on 8 vCPUs (AMD EPYC).", "ωB97M-V single point of a molecule in our DFT code, with a search for lower electronic states, 2 runs (2 to 5 atoms): 60 to 72 s each on 8 vCPUs (AMD EPYC).", "a run of our DFT code that needed more memory (9 atoms): 163 s on 8 vCPUs (AMD EPYC).", "ωB97M-V single point of a molecule in our DFT code, with a search for lower electronic states, 2 runs (3 to 9 atoms): 22 to 29 s each on one H200.", "HSE06-D3(BJ) single point of a molecule in our DFT code, with a search for lower electronic states (3 atoms): 13 s on one H200.", "r²SCAN+rVV10 single point of the bulk crystal in our DFT code, with a search for lower electronic states (3 atoms): 4 s on 16 vCPUs (AMD EPYC).", "rev-vdW-DF2 single point of the bulk crystal in our DFT code, with a search for lower electronic states (3 atoms): 5 s on 16 vCPUs (AMD EPYC).", "RPBE single point of the bulk crystal in our DFT code, with a search for lower electronic states (3 atoms): 4 s on 16 vCPUs (AMD EPYC).", "HSE06-D3(BJ) single point of the bulk crystal in our DFT code, with a search for lower electronic states (3 atoms): 46 s on 16 vCPUs (AMD EPYC).", "ωB97M-V single point of the bulk crystal in our DFT code, with a search for lower electronic states (3 atoms): 14 s on one H200."]}